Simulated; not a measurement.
{"property": "core-level binding energies and their shifts (XPS)", "surface": "AlN(10-10), with one OH on each top Al and one H on each top N", "species": "ZrCl4 (zirconium tetrachloride), adsorbed whole. Its Zr is bonded to 2 O of the surface. It accepts 2 hydrogen bonds.", "structure_from": "r²SCAN+rVV10 in our DFT code relaxed it, after a search with a learned potential. It's the lowest structure found in which the adsorbate stays whole, and its reactions, which may lead lower, weren't searched for. In that functional it lies at -2.38 eV from the clean slab and the free adsorbate.", "series": ["Core levels after adsorption of the compounds MCl4 on AlN(10-10), with one OH on each top Al and one H on each top N, changing the central atom M", "Core levels after adsorption of ZrCl4 on AlN(10-10), changing how the surface is ended"], "slab": "The slab was cut from the bulk crystal, with 4 bilayers and the same ending on its back. That and the lowest 2 bilayers are held. The best arrangements from annealing with the learned potential PET-MAD-S were at most 0.01 eV lower in DFT. Here its cell has 48 Al, 48 N, 12 O, 24 H, Zr and 4 Cl in all, on 0.93 nm², which makes 1.08 of the added species per nm². The clean face is metastable, as a rearranged form of a slab of 132 atoms lies about 1.3 eV lower in r²SCAN+rVV10.", "definition": "A binding energy is the energy that takes one electron out of that atom's core shell, with the other electrons relaxed and the nuclei held, as in the main line of an X-ray photoelectron spectrum (XPS). It counts from the clean face's vacuum level, with the substrate's own lines held where they are on the clean face, as spectra are aligned in practice. A measured spectrum counts from the sample's Fermi level, and so lies several eV lower, so it's the distances between the lines here, the substrate's included, that compare with one. A shift is this line less the other, so that a positive one is a higher binding energy. Its initial-state part is the change in the depth of the shell's Kohn–Sham level without a hole, and its final-state part is the rest, which is negative where the hole is better screened. Satellites, multiplets and vibrations are left out.", "method": "Plane-wave PAW DFT in VASP 6.6.1, in r²SCAN, HSE06 and PBEsol, all on that one structure, with a cutoff of 450 eV, real-space projectors, Gaussian smearing of 0.05 eV, the Γ point, and the Coulomb kernel cut off across the vacuum. The PAW files are Al_GW, N_GW, O, H, Zr_sv and Cl_GW. Each energy is the difference of two self-consistent total energies, with and without the hole (ΔSCF). The hole is spherical and has no spin, and the rest of the core is frozen. The runs have no spin. The electron leaves the slab. Our own classical correction turns the thin slab, with a hole in every cell, into a thick solid with one hole. It treats the hole as a charge in a layered dielectric (after Komsa and Pasquarello, Phys. Rev. Lett. 110, 095505, 2013), whose permittivity is the slab's own answer to a field in r²SCAN. With a hole the bands' fillings are held, with few or no empty bands, so VASP's warnings of too few bands and of their order are expected. The energy is minimised until a step gains under 3 meV, or for at most 16 steps (twice, if those still gain over 30), in PBEsol from the ground state's orbitals, and then in each other functional from the last one's. That aims at the state which grows out of the ground state, though where the hole pulls an empty level down, electrons can drift into it. Charges are Bader's, from critic2, and count the hole's own. They're only a rough guide to a shift, since a hole makes its atom's basin swell, and the border between two atoms of one element moves easily. So a species' gain of Bader electrons overstates what the hole draws from the slab, most of all where its atom is bonded to the surface. A bond here is a distance within about 0.4 Å of the sum of two covalent radii.", "scale": "The calculation gives only differences, so each functional is made to match one measured line of each element, which no shift depends on: Zr 3d5/2 at 178.8 eV from the Fermi level in zirconium (as given by the X-Ray Data Booklet), with HSE06 made to match r²SCAN on ZrCl4 gas instead; Cl 2p3/2 at 207.39 eV in HCl gas (as given by Beach, 1985); O 1s at 539.9 eV in H2O gas (as given by Ozaki et al., 2016); Al 2p3/2 at 72.7 eV from the Fermi level in aluminium (as given by Preobrajenski et al., 2021), with HSE06 made to match r²SCAN on AlCl3 gas instead; N 1s at 405.52 eV in NH3 gas (as given by Jana and Herbert, 2023). ", "known_errors": "Our lab check was on OH, water and small molecules on oxides, half of them on TiO₂. r²SCAN missed 14 measured shifts between two lines of one element in one sample by 0.30 eV on average, or 11% of their mean size (HSE06 by 0.31 eV and PBEsol by 0.29 eV), and by 1.1 at most, and had the right sign in 14 of the 14 of 0.2 eV or more. It missed 4 distances between lines of unlike elements by 0.34 eV on average, or 0.16% (HSE06 by 0.26 eV and PBEsol by 0.53 eV), and by 0.5 at most. That met our own marks. It had no case like this one, with such a species on this sort of substrate, so these values' errors may be larger. A transition metal's own line in a compound is less sure: r²SCAN missed 6 measured shifts of Ti, Cr, Fe and Co between gases by 0.45 eV on average, or 18% (HSE06 by 0.30 eV). The scale of Zr and Al is set in a metallic crystal, and carries over to other materials less well. On such scales r²SCAN's binding energies of gases were off from measurements by -0.1 to +0.1 eV for Sn, -1.2 to -0.3 eV for Ti, -1.1 to -0.3 eV for Cr, +0.3 to +0.4 eV for Fe and +0.2 to +0.9 eV for Co (at most 0.3%), and no other element was tested. A distance between such a line and another element's has that error too, and shifts between like compounds should be surer. On the molecules by which we chose the PAW files, r²SCAN's shifts differed on average from those of all-electron PySCF, whose whole core relaxes, by 0.05 eV for Zr (2%; 4 molecules; 0.05 eV in the final-state part alone), 0.09 eV for Cl (3%; 7 molecules; 0.03 eV in the final-state part alone), 0.03 eV for O (2%; 8 molecules; 0.05 eV in the final-state part alone), 0.15 eV for Al (6%; 6 molecules; 0.09 eV in the final-state part alone) and 0.04 eV for N (1%; 8 molecules; 0.02 eV in the final-state part alone). In tests on a few insulators and semiconductors, a line moved by 0.03 eV on average and 0.16 at most with the holes twice as far apart, at the same coverage (21 holes, in PBEsol); by 0.03 eV on average and 0.10 at most with a thicker slab (9 holes, in PBEsol); by 0.01 eV on average and 0.08 at most with a finer k-mesh (15 holes, in PBEsol); by 0.03 eV on average and 0.13 at most with a cutoff of 600 eV and exact projectors (9 holes, in r²SCAN). Between our thin slabs of one compound, the distance of the substrate's own lines from each other varies by up to about 0.4 eV (0.7 in SrTiO₃). No shift of a surface species from a free molecule was checked against measurements, and such a one also has the error of the face's vacuum level. The lines are for this coverage, and include the field of the species in the other cells. In three PBEsol tests outside metals, a quarter of the coverage moved a line by 0.14 to 0.37 eV, or 14 to 27% of the species' change to the vacuum level. A line also depends on its structure: bonds 0.02 Å shorter moved one molecule's Hf 4f by 0.22 eV.", "substrate": {"about": "Its own lines are of a hole on one atom near the clean slab's middle, which is only 6 Å under its outermost atoms, moved by their initial-state shifts to the mean of that element's atoms there.", "binding_energy_eV": {"Al 2p3/2": {"r²SCAN": 78.35, "HSE06": 78.31, "PBEsol": 78.13}, "N 1s": {"r²SCAN": 401.78, "HSE06": 401.89, "PBEsol": 401.87}}, "electronic_permittivity_in_the_slab's_middle_in_r²SCAN": 4.1, "change_of_the_vacuum_level_from_the_clean_face's_in_r²SCAN_eV": 1.5}, "lines": [{"line": "Zr 3d5/2", "atom": "Zr1", "which_is": "Zr in ZrCl4, bonded to 4 Cl, and to 2 O of the surface", "atoms_like_it_with_itself": 1, "bond_lengths_ang": {"Cl": [2.36, 2.36, 2.45, 2.51], "surface O": [2.26, 2.26]}, "height_over_the_clean_face's_outermost_heavy_atom_ang": 1.7, "binding_energy_eV": {"r²SCAN": 187.18, "HSE06": 187.2, "PBEsol": 186.7}, "shifts": [{"from": "free ZrCl4's Zr bonded to 4 Cl", "eV": {"r²SCAN": -2.17, "HSE06": -2.15, "PBEsol": -2.26}, "initial-state_part_in_r²SCAN_eV": -1.15, "final-state_part_in_r²SCAN_eV": -1.02}], "in_r²SCAN": {"bader_charge_without_and_with_the_hole_e": [2.49, 2.44], "species'_gain_of_bader_electrons_with_the_hole": 0.22, "correction_for_the_hole's_images_already_included_eV": 4.22}}, {"line": "Cl 2p3/2", "atom": "Cl2", "which_is": "Cl in ZrCl4, bonded to Zr", "atoms_like_it_with_itself": 4, "bond_lengths_ang": {"Zr": [2.36]}, "height_over_the_clean_face's_outermost_heavy_atom_ang": 3.1, "binding_energy_eV": {"r²SCAN": 203.19, "HSE06": 203.2, "PBEsol": 203.19}, "shifts": [{"from": "free ZrCl4's Cl bonded to Zr", "eV": {"r²SCAN": -2.81, "HSE06": -2.82, "PBEsol": -2.82}, "initial-state_part_in_r²SCAN_eV": -1.87, "final-state_part_in_r²SCAN_eV": -0.94}], "in_r²SCAN": {"bader_charge_without_and_with_the_hole_e": [-0.61, 0.09], "species'_gain_of_bader_electrons_with_the_hole": 0.13, "range_of_the_like_atoms'_initial-state_shifts_from_this_one_eV": [-0.03, 0.07], "correction_for_the_hole's_images_already_included_eV": 4.34}}, {"line": "O 1s", "atom": "O3", "which_is": "surface O bonded to H and Al, and to Zr of the species", "atoms_like_it_with_itself": 2, "bond_lengths_ang": {"H": [0.98], "Al": [1.77], "species Zr": [2.26]}, "hydrogen_bonds": ["donated to O, 1.93 Å from the H"], "height_over_the_clean_face's_outermost_heavy_atom_ang": 0.0, "binding_energy_eV": {"r²SCAN": 536.95, "HSE06": 536.95, "PBEsol": 536.85}, "in_r²SCAN": {"bader_charge_without_and_with_the_hole_e": [-1.49, -0.91], "correction_for_the_hole's_images_already_included_eV": 3.94}}], "agreement_of_the_functionals": {"shifts_whose_sign_they_agree_on": 2, "shifts_whose_sign_they_disagree_on": 0, "their_mean_span": "0.06 eV, or 3% of the shifts' mean size"}, "clean_face's_top_atoms'_binding_energies_in_r²SCAN_eV": ["O bonded to H and Al, 0.0 Å deep: 536.44"], "structure": {"about": "In Å, with z along the outward normal. The atoms with lines are numbered, and the rest of the species and the slab's nearest atoms follow.", "cell_ang": [[10.556, 0.0, 0.0], [-4.685, 8.773, 0.0], [0.0, 0.0, 26.0]], "atoms": ["Zr1 0.00 0.00 0.00", "Cl2 1.68 0.81 1.46", "O3 1.33 0.72 -1.68", "Cl 1.17 -2.19 -0.42", "Cl -1.60 -0.94 1.46", "Cl -1.15 2.14 -0.33", "H 2.16 1.10 -1.32", "Al 1.10 1.23 -3.36", "O -1.34 -0.71 -1.68", "H 2.37 -1.23 -2.44", "H -0.30 -2.66 -2.44", "H -2.68 1.75 -2.44", "H 0.03 3.20 -2.44", "H -3.68 3.94 -0.94", "H -1.23 5.24 -0.94", "H -2.12 -1.19 -1.32", "O 3.82 2.00 -1.71", "N 0.00 -0.01 -4.24", "N 0.22 2.89 -3.41", "N 2.73 1.45 -4.25", "N 2.56 -1.49 -3.42", "N -0.19 -2.96 -3.42", "O -4.00 3.48 -1.72", "O -0.67 5.25 -1.72", "N -2.53 1.43 -3.41", "Al 0.89 -1.67 -4.25", "Al -1.64 -0.23 -3.36", "H 4.41 2.36 -1.04", "Al 3.62 -0.20 -4.25", "Al 3.83 2.67 -3.32"]}, "run_times": ["the ground state of a slab in VASP, in PBEsol and then r²SCAN and then HSE06, with its answer to a field (137 atoms): 948 s on 16 vCPUs (Intel Xeon).", "a core hole of a slab in VASP, in PBEsol and then r²SCAN and then HSE06, 3 runs (137 atoms): 671 to 962 s each on 16 vCPUs (AMD EPYC, Intel Xeon)."]}